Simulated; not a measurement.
{"formula": "Tb3ONSe2", "space_group": "C2/m", "property": "refractive index and optical absorption", "method": {"name": "r²SCAN by independent particles, moved to HSE06's gap, without excitons, local fields, phonons or spin–orbit coupling", "program": "our DFT code"}, "notes": ["The 4f electrons of Tb are held in the core, so every transition from or to them is missing, and the real crystal can absorb light below these onsets.", "The onsets share the error of HSE06's gap. In our tests on six semiconductors with 4f electrons in the core, HSE06's gap was narrower than the measured one, mostly an edge of absorption, by 0.35 eV on average and by up to 0.6.", "Coordinates of k are in the reciprocal axes of the conventional cell.", "The remaining notes are on the crystal's structure and ground state.", "Tb is calculated as trivalent, with its 4f electrons held in the core, so their moment and levels are left out. Its PAW file is pslibrary's, regenerated with an added f projector that was set by agreement with VASP.", "Tb's filled 4f level can really lie above the anions' bands, and narrow the gap greatly.", "The gap in r²SCAN is usually too narrow, unless a real 4f level lies inside it."], "values": {"refractive_index_at_long_wavelengths": 2.43, "electronic_permittivity": 5.92, "refractive_index_at_589_nm": 2.57, "refractive_index_at_589_nm_by_polarisation": {"at 40° from a": 2.52, "at 48° from c": 2.59, "along b": 2.61}, "birefringence_at_long_wavelengths": 0.062, "birefringence_at_589_nm": 0.088, "abbe_number": 13, "onset_of_direct_absorption_at_1_per_μm_eV": 3.26, "onset_above_band_gap_eV": 0.32, "onset_of_direct_absorption_at_10_per_μm_eV": 3.54, "direct_absorption_at_589_nm_per_μm": 0, "efficiency_of_an_ideal_solar_cell_0.5_μm_thick_by_direct_absorption_percent": 2.7}, "structure": {"cell": {"a": 15.548, "b": 3.914, "c": 9.753, "beta": 98.17}, "sites": [["Tb", "4i", 0.0476, 0, 0.2586], ["Tb", "4i", 0.1943, 0, 0.675], ["Tb", "4i", 0.3926, 0, 0.0555], ["O", "4i", 0.4627, 0, 0.8623], ["N", "4i", 0.0952, 0, 0.811], ["Se", "4i", 0.2141, 0, 0.1497], ["Se", "4i", 0.3702, 0, 0.5289]], "relaxed_in": "r²SCAN", "starting_structure": "a calculated one from the Materials Project"}, "ground_state": {"method": "r²SCAN", "program": "our DFT code", "energy_above_hull_meV_per_atom": 2, "magnetic_order_without_4f_moments": "none"}, "notes_on_the_results": {"notes": ["Every transition is moved up by 0.46 eV, which makes the least direct gap 2.93 eV, as in HSE06. That is also its band gap.", "The transition across r²SCAN's least direct gap, at the zone-boundary point k = (1, 0, 0), is forbidden or nearly so: its Kane energy 2|p|²/m is under 0.01 eV. The first transition at that point whose mean Kane energy is 1 eV or more lies 0.45 eV higher.", "Direct absorption that is under 1 per μm, but can still matter in a thick piece, begins at the least direct gap of 2.93 eV.", "Some polarisation reaches 1 per μm at 3.22 eV, and at 3.47 eV all of them do, a spread of 0.25 eV. The first polarisation lies nearly perpendicular to the ab plane and the last at 16° from a, 83° apart.", "Up to 10 eV, the mean ε₂, smoothed, has a peak of 8.3 at 6.7 eV.", "Sunlight (AM1.5G) offers 2.2 mA/cm² above the band gap of 2.93 eV, of which a film 500 nm thick on a mirror, with no reflection at its front, absorbs 1.1. With only the radiative loss of a perfect absorber with that gap, a film's efficiency would be 2.7%."], "on_the_method": {"known_error": "We have no test with 4f electrons held in the core, and in our tests on 54 other crystals with direct gaps over 1.2 eV, it missed the refractive index measured below the gap by 3% on average."}}, "run_times": {"this_property": ["Our DFT code, HSE06 single point with band energies (14 atoms, 36 k-points, bands at 4 k-points): 2.9 min on 16 vCPUs (AMD EPYC).", "Our DFT code, r²SCAN single point with independent-particle optics, 2 runs (14 atoms, 60 k-points): 28 s (1 k-point for the optics, 54 empty bands) and 8.4 min (87 empty bands) on 4 vCPUs (AMD EPYC).", "Together these used 82 vCPU-minutes."]}}